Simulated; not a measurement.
{"formula": "BiAsO4", "space_group": "P2_1/c", "property": "quasiparticle band gap", "method": {"name": "G₀W₀ from r²SCAN, without phonons or spin–orbit coupling, but for the values that name the coupling", "program": "dft", "known_error": "In our tests on nine simple compounds of Tl, Pb or Bi, G₀W₀ from r²SCAN was 0.3 eV too wide on average with spin–orbit coupling."}, "notes": ["For the gap with spin–orbit coupling, each band edge is moved as the coupling moves it in r²SCAN.", "Excitons absorb light below this gap: by some tens of meV in a covalent semiconductor, by up to several tenths of an eV in an oxide, and by 1 to 4 eV where molecular ions or separate groups, such as NO₂⁻ or VO₄³⁻, hold them.", "The DFT code gives the quasiparticle levels, and our own scripts extrapolate them in plane waves and k-points and interpolate them onto a denser mesh of k-points.", "Coordinates of k are in the reciprocal axes of the conventional cell."], "values": {"band_gap_eV": 5.37, "gap_type": "indirect", "valence_top_at": "zone-boundary point k = (0.5, 0, 0)", "conduction_bottom_at": "zone-boundary point k = (0.5, 0.5, 0)", "least_direct_gap_eV": 5.53, "least_direct_gap_at": "near k = (0.5, 0.41, 0)", "numerical_error_eV": 0.08, "quasiparticle_weight_at_valence_top": 0.77, "quasiparticle_weight_at_conduction_bottom": 0.83, "gap_between_the_same_states_in_r²SCAN_eV": 3.95, "gap_between_the_same_states_with_bare_exchange_eV": 12.5, "band_gap_with_spin_orbit_eV": 4.9, "least_direct_gap_with_spin_orbit_eV": 5.03}, "structure": {"cell": {"a": 6.744, "b": 7.206, "c": 8.301, "beta": 126.66}, "sites": [["Bi", "4e", 0.1971, 0.1323, 0.2824], ["As", "4e", 0.3137, 0.6636, 0.202], ["O", "4e", 0.1347, 0.6433, 0.6124], ["O", "4e", 0.1629, 0.5035, 0.2372], ["O", "4e", 0.3599, 0.6018, 0.0267], ["O", "4e", 0.3878, 0.2076, 0.1084]], "relaxed_in": "r²SCAN", "starting_structure": "a measured one from the Crystallography Open Database"}, "ground_state": {"method": "r²SCAN", "program": "dft", "energy_above_hull_meV_per_atom": 0, "band_gap_eV": 3.95, "band_gap_with_spin_orbit_eV": 3.47, "magnetic_order": "none"}, "notes_on_the_results": {"notes": ["On 24 k-points, with the screening and the empty bands cut off at 100 eV, G₀W₀'s gap is an unconverged 4.99 eV. Extrapolating the mesh, from 12 and 24 points, changes that by −0.01 eV. Extrapolating the basis, by runs with harder PAW files and cutoffs of up to 260 eV on a coarser mesh, and by a remainder that is fitted to higher cutoffs in small cells, changes it by +0.39 eV. The numerical error is about ±0.08 eV, mostly from the basis."]}, "run_times": {"this_property": ["G₀W₀@r²SCAN quasiparticle energies with their ground state, 3 runs (24 atoms): from 24 s (12 k-points, 843 bands, 100 eV screening cutoff) to 59 s (2 k-points, 3,205 bands, 260 eV screening cutoff) on 16 vCPUs (AMD EPYC), summing to 2.1 min.", "G₀W₀@r²SCAN quasiparticle energies with their ground state, 3 runs (24 atoms, 2 k-points): from 19 s (843 bands, 100 eV screening cutoff) to 75 s (1,681 bands, 165 eV screening cutoff) on 4 vCPUs (AMD EPYC), summing to 2.3 min.", "r²SCAN single point with band energies, 2 runs (24 atoms, 36 k-points): 16 s (bands at 1 k-point) and 20 s (bands at 11 k-points) on 4 vCPUs (AMD EPYC).", "r²SCAN+SOC single point with band energies (24 atoms, 36 k-points, with a search for the band edges over many further k-points): 26 s on 16 vCPUs (AMD EPYC).", "Together these used 52 vCPU-minutes."]}}